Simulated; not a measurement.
{"formula": "RbKNpF6", "space_group": "P-31c", "property": "band gap", "method": {"name": "HSE06, without phonons or spin–orbit coupling", "program": "dft", "known_error": "We have no test on such magnets, and in our tests on four magnetic dioxides of actinides HSE06 missed the measured gap by 0.3 eV on average."}, "notes": ["Whether the gap is direct is judged in the zone of the magnetic cell, which is twice as large as the crystal's primitive cell and folds its bands.", "Spin–orbit coupling, which is left out, splits a partly filled f shell, and may change this gap markedly.", "The remaining notes are on the crystal's structure and ground state.", "A partly filled 5f shell has several states in r²SCAN, and a calculation can end in one that is up to 0.1 eV per atom above the lowest, with another gap and another ranking of the magnetic orders.", "The ground state's moments on neptunium are the spins alone, without the orbital moments that spin–orbit coupling brings. The real moments on neptunium, and their order, may be quite different, or they may vanish.", "r²SCAN puts the filled 5f levels of neptunium too high and the empty ones too low, so the real gap may be much wider than r²SCAN's, as it was by 1.5 to 2 eV in our tests of three dioxides.", "r²SCAN can choose the wrong magnetic order, or give one to a crystal that really has none."], "structure": {"cell": {"a": 6.632, "c": 10.381}, "sites": [["Rb", "2b", 0, 0, 0], ["K", "2c", "1/3", "2/3", 0.25], ["Np", "2d", "2/3", "1/3", 0.25], ["F", "12i", 0.0539, 0.3931, 0.6379]], "relaxed_in": "r²SCAN", "starting_structure": "a calculated one from the Alexandria database"}, "values": {"band_gap_eV": 4.19, "gap_type": "direct", "least_direct_gap_eV": 4.19, "band_gap_with_spin_orbit_eV": null}, "ground_state": {"method": "r²SCAN", "program": "dft", "energy_above_hull_meV_per_atom": 67, "band_gap_eV": 2.02, "band_gap_with_spin_orbit_eV": 1.95, "magnetic_order": "antiferromagnetic"}, "notes_on_the_results": {"notes": ["HSE06 with spin–orbit coupling isn't set up here for magnets. The change that the coupling makes in r²SCAN would leave a gap of 4.13 eV, but what it does to this partly filled shell there needn't hold in HSE06."]}, "run_times": {"this_property": ["HSE06 single point with band energies, 2 runs (36 atoms, 12 k-points, bands at 6 k-points, spin-polarised): 17 to 30 min each on 32 vCPUs (Intel Xeon).", "PBEsol+U single point, with its SCF unconverged, 2 runs (36 atoms, 8 k-points, spin-polarised): 6.0 to 12 min each on 4 vCPUs (Intel Xeon).", "PBEsol+U single point (36 atoms, 8 k-points, spin-polarised): 3.4 min on 16 vCPUs (Intel Xeon).", "PBEsol+U search for the lowest filling of the orbitals, with its SCF unconverged (36 atoms, 8 k-points, spin-polarised, light settings): 4.6 min on 4 vCPUs (Intel Xeon).", "Together these used 27 vCPU-hours."]}}